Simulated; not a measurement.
{"formula": "Sc2Mn3Co", "space_group": "C2/m", "property": "relaxed structure and formation energy", "method": {"name": "r²SCAN", "program": "dft", "known_error": "On magnetic metals in our tests, it missed measured formation enthalpies by 0.08 eV per atom and volumes by 2% on average. Its competing phases and elements may have used any of our builds. Put on one zero, their energies agreed within 0.13 meV per atom in nine of ten, but about one magnetic run in fifty ended in another state."}, "notes": ["A learned potential took the relaxation's first steps, and DFT finished it. No distortion of lower symmetry was looked for, except any that an order of spins or orbitals brings, so the crystal may be unstable against one.", "The hull is built from a list of measured and predicted phases of these elements, in the same method. Most of those were relaxed by a learned potential and then loosely by DFT, which in a few left the potential's cell as it was.", "In our tests the cohesive energies of 22 transition metals missed by 0.4 eV per atom on average, and a compound carries its elements' errors in proportion.", "The states at the Fermi level are averaged over about 0.1 eV.", "A label such as Mn1 counts that element's sites, in the structure's order.", "The formation energy is relative to hcp Sc (ferromagnetic in r²SCAN, unlike the real metal; the moments lower that metal by about 40 meV per Sc atom), antiferromagnetic δ-Mn (lower in r²SCAN than its usual form) and ferromagnetic fcc Co (lower in r²SCAN than its usual form).", "r²SCAN puts the magnetic metals Cr, Fe and Co too low in energy beside many of their compounds, so one that has been made can seem unstable, most of all where that element is among its competing phases. In our tests, the formation energies of CoSb, Co₂P, Zr₂Co, HfCo₂, FeGe, FeSi and Cr₃Si lay about 0.1 to 0.2 eV per atom above measured ones, but those of Pt's alloys with Cr or Fe (CrPt₃, FePt, FePt₃ and Fe₃Pt) lay about as far below.", "r²SCAN can give a metal moments that are too large, or that the real one lacks, and can choose the wrong order.", "r²SCAN's large moments on Mn made several metals' volumes over 5% too large in our tests."], "caution": "Some of these results are doubtful; see the notes after them.", "values": {"formation_energy_eV_per_atom": -0.162, "energy_above_hull_meV_per_atom": 26, "cohesive_energy_eV_per_atom": 3.91, "band_gap_eV": 0.0, "states_at_fermi_level_per_eV_per_atom": 0.75, "unenhanced_sommerfeld_coefficient_mJ_per_K2_per_mol_of_atoms": 1.77, "density_g_per_cm3": 5.61, "volume_Å3_per_atom": 15.46, "magnetic_order": "ferrimagnetic", "kind_of_order_is_decided_in_this_method": true, "net_moment_μB_per_formula_unit": 2.36, "dimensions_of_bonding": 3, "is_polar": false, "nearest_neighbours_Å": {"Mn–Mn": 2.5, "Mn–Co": 2.54, "Sc–Co": 2.87}, "neighbours": {"Sc": "3 Co (1 at 2.87 and 2 at 3.03 Å), 9 Mn at 2.92 to 3.05 Å and 4 Sc (1 at 3.05, 2 at 3.13 and 1 at 3.15 Å)", "Mn1": "4 Mn at 2.50 Å, 2 Co at 2.55 Å and 6 Sc (2 at 2.92 and 4 at 3.05 Å) [icosahedron]", "Mn2": "4 Mn (2 at 2.50 and 2 at 2.61 Å), 2 Co at 2.54 Å and 6 Sc (2 at 2.93, 2 at 2.98 and 2 at 3.00 Å) [icosahedron]", "Co": "6 Mn (4 at 2.54 and 2 at 2.55 Å) and 6 Sc (2 at 2.87 and 4 at 3.03 Å) [icosahedron]"}, "lowest_mixture_of_other_formulas": [{"formula": "ScMn2", "space_group": "Fd-3m", "share_of_atoms": 0.625, "formation_energy_eV_per_atom": -0.138, "structure_is_by_analogy": true}, {"formula": "ScCo", "space_group": "Pm-3m", "share_of_atoms": 0.25, "formation_energy_eV_per_atom": -0.295, "structure_is_from": "the Materials Project"}, {"formula": "Mn2Co", "space_group": "I4/mmm", "share_of_atoms": 0.125, "formation_energy_eV_per_atom": -0.227, "structure_is_from": "our own calculations"}], "energy_above_that_mixture_meV_per_atom": 26}, "structure": {"cell": {"a": 8.534, "b": 5.225, "c": 5.095, "beta": 125.23}, "sites": [["Sc", "4i", 0.3732, 0, 0.6214], ["Mn", "2a", 0, 0, 0], ["Mn", "4e", 0.25, 0.25, 0], ["Co", "2c", 0, 0, 0.5]], "relaxed_in": "r²SCAN", "before_relaxation": {"source": "a calculated one from the Alexandria database", "space_group": "R-3m", "cell": {"a": 4.822, "c": 12.454}, "sites": [["Sc", "6c", 0, 0, 0.376], ["Mn", "9d", 0.5, 0, 0.5], ["Co", "3a", 0, 0, 0]]}}, "notes_on_the_results": {"notes": ["The crystal's relaxation began in space group R-3m with 6 atoms in the primitive cell, and didn't keep that symmetry.", "Another structure of this formula, one from OQMD in space group Cmcm, lies 6 meV per atom above the crystal.", "A non-collinear magnetic order, of which none was calculated, is likely to be lower."]}, "run_times": {"relaxation_and_ground_state": ["The learned potential PET-OMat, first guess at the structure, which DFT may not use (6 atoms): 13 s on 4 vCPUs (AMD EPYC).", "r²SCAN single point, 3 runs (6 atoms, spin-polarised): from 17 s (8×8×8 k-mesh, light settings) to 1.9 min (5×5×5 k-mesh) on 4 vCPUs, summing to 3.0 min.", "r²SCAN relaxation, 6 runs (spin-polarised): from 9 s (6 atoms, 500 k-points, 4 steps) to 32 s (12 atoms, 200 k-points, 7 steps) on 16 vCPUs, summing to 1.7 min.", "r²SCAN single point, 11 runs (spin-polarised): from 15 s (6 atoms, 8×8×8 k-mesh, light settings) to 76 s (12 atoms, 256 k-points, light settings) on 4 vCPUs, summing to 7.1 min.", "r²SCAN single point, 7 runs (spin-polarised): from 10 s (12 atoms, 256 k-points, light settings) to 39 s (6 atoms, 10×10×10 k-mesh) on 16 vCPUs, summing to 2.6 min.", "r²SCAN single point with band energies (6 atoms, 10×10×10 k-mesh, bands at 629 k-points, spin-polarised): 20 s on 16 vCPUs (AMD EPYC).", "Together these used 1.9 vCPU-hours."]}}